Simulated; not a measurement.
{"formula": "Li2AgHgF8", "space_group": "P-1", "property": "altermagnetism and spin splitting", "method": {"name": "r²SCAN", "program": "dft", "known_error": "Its classing of a given order agreed with a second analysis for all 137 antiferromagnets in our tests, so it is as sure as the calculated order and structure."}, "notes": ["In the calculated order, spins are opposed in half of the Hg–Hg pairs at 4.64 Å and in all at 6.48 Å. The real crystal's pattern can be another.", "The values leave out spin–orbit coupling.", "The remaining notes are on the crystal's structure and ground state.", "The crystal's structure is within 0.1 Å of space group C2/m.", "r²SCAN can choose the wrong magnetic order, or give one to a crystal that really has none."], "structure": {"cell": {"a": 4.64, "b": 4.649, "c": 7.078, "alpha": 84.74, "beta": 85.05, "gamma": 88.45}, "sites": [["Li", "2i", 0.5003, 0.505, 0.253], ["Ag", "1a", 0, 0, 0], ["Hg", "1b", 0, 0, 0.5], ["F", "2i", 0.2037, 0.2049, 0.779], ["F", "2i", 0.2166, 0.2167, 0.2672], ["F", "2i", 0.2988, 0.7028, 0.0011], ["F", "2i", 0.3165, 0.6831, 0.4994]], "relaxed_in": "r²SCAN", "starting_structure": "a calculated one from the Alexandria database"}, "values": {"is_altermagnet": false, "largest_spin_moment_within_a_sphere_μB": 0.31}, "ground_state": {"method": "r²SCAN", "program": "dft", "energy_above_hull_meV_per_atom": 16, "magnetic_order": "antiferromagnetic"}, "notes_on_the_results": {"notes": ["It isn't an altermagnet, since a translation takes one spin's atoms to the other's, which makes the two spins' bands the same at every k-point. None of the orders that were searched is one.", "The remaining notes are on the crystal's structure and ground state.", "At its size, the gap in r²SCAN is typically 20 to 40% too narrow, by our tests, and can be under half the real one."]}}